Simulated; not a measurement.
{"formula": "CuBSe2", "space_group": "I-42d", "property": "point defect", "of": {"defect": "F on Se's site"}, "method": {"name": "r²SCAN supercell at one k-point, searched from several starting structures in PBEsol, corrected for its size, and set against HSE06's band edges", "program": "VASP 6.6.1, with our DFT code for the band edges and the permittivity, and pydefect 0.10.1 for the correction", "known_error": "Twenty donors' levels were 0.15 eV from measured ones on average, but the seven deeper than 0.1 eV were 0.4 off and the worst 1.4; formation energies were 0.5 eV off for Schottky and Frenkel pairs, nearly all in halides, and a like calculation of neutral oxygen vacancies was 0.8 eV off."}, "notes": ["F₂ is taken as no richer than at 1000 K and 1 bar, and all else is at 0 K.", "The remaining notes are on the crystal's structure and ground state.", "r²SCAN puts Cu's and Ag's filled d levels too high, so such a compound's gap is typically 0.6 to 1.1 eV too narrow, and can close."], "caution": "Some of these results are doubtful; see the notes after them.", "structure": {"cell": {"a": 5.287, "c": 9.67}, "sites": [["Cu", "4a", 0, 0, 0], ["B", "4b", 0, 0, 0.5], ["Se", "8d", 0.2963, 0.25, 0.125]], "relaxed_in": "r²SCAN", "starting_structure": "a calculated one from the Materials Project"}, "values": {"host_band_gap_eV": 2.39, "stable_charges": [1, -1, -2], "transition_levels": [{"charges": "+1/-1", "above_valence_band_eV": 1.03, "below_conduction_band_eV": 1.36}, {"charges": "-1/-2", "above_valence_band_eV": 2.12, "below_conduction_band_eV": 0.28}], "formation_energy_with_fermi_level_at_valence_band_top_eV": {"+1": 1.26, "0": 2.49, "-1": 3.33, "-2": 5.44, "-3": 8.19}, "formation_energy_with_fermi_level_in_mid_gap_eV": 2.13, "growth_for_these_energies": {"favours_the_defect": "most", "chemical_potentials_from_elements_at_0_K_eV": {"F": -3.94, "Se": -0.31}, "in_equilibrium_with": ["the phases into which the crystal would decompose, in its place", "solid Cu₃BSe₄ from Alexandria", "solid BF₃ from the Materials Project", "solid B₇Se₃ from our own calculations"]}, "unpaired_electrons": {"+1": 0, "-1": 0, "-2": 1}, "capture_of_a_carrier": {"charge_before": 0, "captures": "hole", "zero_phonon_line_eV": 1.23, "relaxation_energy_eV": 0.4, "mean_phonon_energy_meV": 44, "huang_rhys_factor": 9.1, "classical_barrier_to_nonradiative_capture_eV": 0.42, "emission_peak_if_radiative_eV": 0.82, "emission_width_at_300_K_eV": 0.38}}, "ground_state": {"method": "r²SCAN", "program": "our DFT code", "energy_above_hull_meV_per_atom": 42, "magnetic_order": "none"}, "notes_on_the_results": {"notes": ["Charges from +1 to −3 were calculated, in a supercell of 48 atoms whose images lie 9.7 Å apart. There, at one mean-value k-point, away from Γ, VASP relaxed 18 defect structures with PBEsol, and then, with r²SCAN, the best at each charge that the defect held. A relaxation stops, often at its first step in the second functional, once it is predicted to gain under 4 meV more in the first or 8 meV in the second, and that gain is counted. One that runs out of steps may have up to 50 meV left. The size correction (after Kumagai and Oba) uses a static permittivity of 9.9.", "Aligned by the mean electrostatic potential, HSE06's valence-band top lies 0.58 eV below r²SCAN's, and its conduction-band bottom 0.10 eV above r²SCAN's, whose gap is 1.72 eV with the supercell's settings. Unless it is said below, a deep level stays put while those edges move, so its depth changes by that edge's shift.", "The level (+1/−1) takes more than one electron at once (negative U), and there the charge 0 lies 0.20 eV higher.", "At a charge of +1, it has 1 B at 1.37 Å, where Se had 2 B at 2.09 Å and 2 Cu at 2.38 Å, and lies 0.7 Å off the site. At a charge of −1, it has 1 B at 1.37 Å and 2 Cu at 2.46 to 2.57 Å, where Se had 2 B at 2.09 Å and 2 Cu at 2.38 Å, and lies 1.0 Å off the site, and 2 Cu atoms have moved 1.4 to 1.5 Å off their sites. At a charge of −2, with one unpaired electron and 52% of the atoms' spin on one B and two Cu, it has 1 B at 1.37 Å and 1 Cu at 2.39 Å, where Se had 2 B at 2.09 Å and 2 Cu at 2.38 Å, and lies 1.1 Å off the site, and one Cu atom has moved 1.7 Å off its site.", "These energies put the crystal 42 meV per atom above its competing phases of other formulas, so it is taken as level with them, which narrows the chemical potentials' range or fixes them.", "At a charge of 0 the defect can capture a hole from the valence-band top, which frees 1.23 eV. The atoms then move, by 2.8 amu^½ Å in mass-weighted distance, and give 0.40 eV to phonons, so the emission peaks at 0.82 eV. Of that relaxation, 0.03 eV is the correction for the cell's size, mostly for the ions' polarisation beyond it. The motion and its forces are only those within the cell. By the forces that set off that motion, the phonons' mean energy is 44 meV, and so the Huang–Rhys factor is 9.1. That makes the band 0.32 eV wide at half its height in the cold, and 0.38 eV at 300 K. The two states' parabolas cross 0.42 eV up, which is the classical barrier to capture without light. Any error in HSE06's gap passes into these energies. This capture is at the level (+1/0), 1.23 eV above the valence-band top and 1.16 eV below the conduction-band bottom. That isn't among the levels above, since the state at a charge of 0 misses being stable by 0.20 eV where it comes nearest. In that state, with one unpaired electron and 66% of the atoms' spin on one B, it has 1 B at 1.37 Å, where Se had 2 B at 2.09 Å and 2 Cu at 2.38 Å, and lies 0.8 Å off the site. Stiff modes rule the phonons' mean energy, so the Huang–Rhys factor is a lower bound. In our tests in GaN, this method's emission peaks were 0.15 to 0.9 eV too low.", "That near the conduction-band bottom, and at so high a charge, (−1/−2) may not lie in the gap at all, given the error of the correction for the cell's size.", "The size correction reaches 2.2 eV, so the energy at a charge of −3 is less sure. Only the nearest neighbours are listed, so longer bonds may be left out."]}, "run_times": {"this_property": ["Our DFT code, r²SCAN single point (8 atoms, 75 k-points): 4 s on 4 vCPUs (AMD EPYC).", "Our DFT code, HSE06 single point with band energies (8 atoms, 75 k-points, bands at 2 k-points): 17 s on 16 vCPUs (AMD EPYC).", "Our DFT code, r²SCAN single point with band energies (8 atoms, 147 k-points, bands at 4 k-points): 13 s on 4 vCPUs (AMD EPYC).", "Our DFT code, r²SCAN DFPT Γ-point phonons, permittivity and Born charges with their ground state (8 atoms, 5×5×5 k-mesh, 5×5×5 k-mesh for the density and further k-points of its own for the field's response): 31 s on 16 vCPUs (Intel Xeon).", "pydefect, finite-size charge corrections, 21 runs: 2 s each on 4 vCPUs (Intel Xeon), summing to 42 s.", "Its runs, timed or not, include those on the perfect crystal, and any on an element, but not those behind its hull of competing phases."]}}